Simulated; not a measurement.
{"formula": "Pd7Ge", "space_group": "Fm-3m", "property": "plasma frequency and Fermi velocity", "method": {"name": "r²SCAN", "program": "The DFT code and BoltzTraP2 26.3.1", "known_error": "In our tests on 28 metals, its plasma frequencies missed the measured ones by 13% in the median and were mostly too high, most of all in the magnets Fe and FeSn, at 1.7 and 2.6 times the measured."}, "notes": ["BoltzTraP2 interpolated the bands from 413 irreducible k-points. The sums over the Fermi surface are at 300 K, without spin–orbit coupling. The plasma frequency is Drude's, unscreened. All electrons are taken to have one mean free path λ, which isn't calculated. Correlations that make electrons heavier are left out."], "structure": {"cell": {"a": 7.801}, "sites": [["Pd", "4a", 0, 0, 0], ["Pd", "24d", 0, 0.25, 0.25], ["Ge", "4b", 0.5, 0.5, 0.5]], "relaxed_in": "r²SCAN", "starting_structure": "a calculated one from the Alexandria database"}, "values": {"plasma_frequency_eV": 3.5, "rms_fermi_velocity_1e5_m_per_s": 2.36, "resistivity_times_mean_free_path_1e-16_ohm_m2": 10.7}, "ground_state": {"method": "r²SCAN", "program": "dft", "energy_above_hull_meV_per_atom": 48, "magnetic_order": "none"}, "run_times": {"this_property": ["r²SCAN single point with band energies, 3 runs (8 atoms, 7×7×7 k-mesh): from 8 s (bands at 35 k-points) to 15 s (bands at 165 k-points) on 4 vCPUs (AMD EPYC), summing to 32 s.", "r²SCAN single point with band energies, 4 runs (8 atoms, 7×7×7 k-mesh): from 8 s (bands at 413 k-points) to 14 s (bands at 320 k-points) on 16 vCPUs (AMD EPYC), summing to 40 s.", "BoltzTraP2, band interpolation and Boltzmann transport, 4 runs (8 atoms, 12 bands): from 6 s (165 irreducible k-points) to 8 s (413 irreducible k-points) on 4 vCPUs (AMD EPYC), summing to 28 s.", "Together these used 15 vCPU-minutes."]}}